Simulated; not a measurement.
{"material": "Sc3NiC4", "space_group": "Immm (71)", "method": "Plane-wave PAW DFT in our DFT code, on a perfect, fully ordered crystal, which may really be disordered, or stable only at another pressure or temperature. The main method, r²SCAN, relaxed it at 0 K within its space group, and searched its primitive cell for a lower electronic or magnetic state. Its Fermi surface is in r²SCAN, PBEsol, LAK (the meta-GGA of Lebeda, Aschebrock and Kümmel) and HSE06, all from that structure and any moments, with no further search. Spin–orbit coupling is left out unless it's named. The interpolated bands were cut into sheets at a row of energies, for a thermal mean at 295 K, and Chambers's formula was summed over the electrons' semiclassical orbits on them, without magnetic breakdown. Except in any section on phonons, the scattering isn't calculated. Every state is assumed to have either the same mean free path λ or the same relaxation time, whose size then cancels from the weak-field Hall coefficient.", "definitions": "The Hall tensor R is that of E = (R B) × J, and is negative for electrons. Its mean is a third of its trace. The Hall density is 1/|eR|, from that mean, and counts the carriers only for a single round pocket. ρλ is the resistivity times an equal path, and its mean is that of the mean conductivity. The Hall mobility is the size of the mean R over the mean resistivity, so in an anisotropic metal it mixes directions. It's left out where the anisotropy is extreme, or puts it above the mobility for every choice of axes. The ballistic conductance is per area of the named plane. x lies along a, y in the plane of a and b, and z at right angles to both.", "tests": "Our tests, as shares of a Hall tensor's largest component (or of 0.5e-10 m³/C, if that is more), for assumed scattering: in the main method, finer meshes and sheets moved about 4,000 metals' tensors at 0 K by a median 0.3%, about one in 100 by over 10%, and the worst by 56%. Our own sum over the triangles stands in for the orbits where the usual sheets failed, where ρλ differs over tenfold between directions, or where the tensors at 0 and 295 K lie very far apart. In PBEsol, VASP with BoltzTraP2 repeated 131 cells of up to 8 atoms within a median 2.5% for equal paths and 5% for equal times, though a tenth were over about 20% off, and the worst 73%. The finer settings moved the mean transverse magnetoresistance at 100 T nm by a median 0.3% of itself and up to 20%, where it's over 0.001%. HSE06's k-mesh is twice as coarse as the others', and neither it nor the phonons' meshes were tested.", "lab_check": "Our Hall coefficients missed their lab check, which was fixed beforehand for equal paths. In 15 nonmagnetic compounds at room temperature, two of them silicides and none an aluminide, the main method's differed from the measured ones by a median 59%, with one sign wrong, and 5 of 14 elements' signs were wrong too. For equal times the compounds' differed by 57%, with no sign wrong. With the phonons' own scattering they differed by 39%, with no sign wrong, in the 14 that gave a value. Most of the measurements are of films or were read off figures, and three doubtful ones were left out. Other studies of three of our worst misses, which we looked for only afterwards, differ from those used by up to tenfold and lie nearer to ours, so these figures may overstate our errors up to twofold.", "series": ["Crystals in Immm with 4 C, 1+2 Sc and 1 X in the primitive cell: Hall coefficients"], "doubts": ["Some of these results are doubtful; see the notes after them."], "with_the_phonons'_scattering": {"method": "The linearised Boltzmann equation was solved at 295 K, at each functional's own 0 K lattice and without spin–orbit coupling, with harmonic phonons and their couplings from density-functional perturbation theory. It leaves out thermal expansion, anharmonicity, defects and all other scattering. The mean free path is ρλ over the resistivity, averaged over three axes.", "by_method": {"r²SCAN": {"Hall_coefficient_1e-10_m3_C": {"field along a": 14.1, "field along b": 3.71, "field along c": 9.33, "mean": 9.06}, "resistivity_uohm_cm": {"along a": 21.3, "along b": 33.6, "along c": 90.4, "mean": 34.2}, "mean_free_path_nm": 7.8, "Hall_mobility_cm2_V_s": 26.0, "cell_lengths_A": [3.444, 4.354, 11.846]}}, "the_resistivity's_lab_check": "This method missed its lab check. At room temperature the main method differed from the measured phonon-limited resistivities of 10 compounds by a factor of 1.6 on average (7 too low). Studies of one compound can differ by 70%. It differed from 16 less certain values, most of which include defects' resistance, by a factor of 1.9 on average (15 too low)."}, "Hall_coefficient_at_295_K_for_assumed_scattering_1e-10_m3_C": {"r²SCAN": {"equal_mean_free_paths": {"field along a": -5.46, "field along b": 0.104, "field along c": 3.41, "mean": -0.651}, "equal_relaxation_times": {"field along a": 11.7, "field along b": 2.83, "field along c": 7.45, "mean": 7.31}}, "PBEsol": {"equal_mean_free_paths": {"field along a": -6.46, "field along b": 1.18, "field along c": 3.44, "mean": -0.613}, "equal_relaxation_times": {"field along a": 0.957, "field along b": 1.07, "field along c": 5.08, "mean": 2.37}}, "LAK": {"equal_mean_free_paths": {"field along a": 4.16, "field along b": -0.835, "field along c": 3.16, "mean": 2.16}, "equal_relaxation_times": {"field along a": 22.1, "field along b": 3.22, "field along c": 8.02, "mean": 11.1}}, "HSE06": {"equal_mean_free_paths": {"field along a": 24.2, "field along b": 2.01, "field along c": 3.88, "mean": 10.0}, "equal_relaxation_times": {"field along a": 34.7, "field along b": 3.27, "field along c": 7.28, "mean": 15.1}}}, "its_mean_for_equal_paths": {"sign": "The methods disagree on its sign.", "range_across_methods_1e-10_m3_C": 10.7, "as_percent_of_their_mean_size": 320.0, "equal_times_give_the_opposite_sign_in": ["r²SCAN", "PBEsol"]}, "from_that_mean": {"LAK": {"sign": "as of holes", "Hall_density_1e22_per_cm3": 2.89, "Hall_density_per_atom": 0.321, "Hall_mobility_for_each_nm_of_path_cm2_V_s": 0.695}, "HSE06": {"sign": "as of holes", "Hall_density_1e22_per_cm3": 0.623, "Hall_density_per_atom": 0.0691, "Hall_mobility_for_each_nm_of_path_cm2_V_s": 3.04}}, "by_band_in_r²SCAN_for_equal_paths": {"about": "The bands near the Fermi level, upwards in energy, but for those with next to no part. Two that a screw axis sticks together on a face of the zone count as one.", "bands": [{"percent_of_the_conductivity": 12.2, "part_of_the_mean_Hall_coefficient_1e-10_m3_C": 7.21}, {"percent_of_the_conductivity": 87.8, "part_of_the_mean_Hall_coefficient_1e-10_m3_C": -7.86}]}, "magnetoresistance": {"about": "The rise of the resistivity in a field, in % and to no finer than 0.001, for equal paths. It depends only on the field times the path. A mean is over fields and currents along x, y and z. These values have no lab check. In LAK and HSE06 the program warned that the magnetoresistance hadn't converged for some directions of the field.", "transverse_mean": {"r²SCAN": {"100 T nm": 1.4, "1000 T nm": 55.0}, "PBEsol": {"100 T nm": 1.2, "1000 T nm": 42.0}, "LAK": {"100 T nm": 1.7, "1000 T nm": 70.0}, "HSE06": {"100 T nm": 1.7, "1000 T nm": 73.0}}, "longitudinal_mean": {"r²SCAN": {"100 T nm": 0.28, "1000 T nm": 6.5}, "PBEsol": {"100 T nm": 0.33, "1000 T nm": 6.4}, "LAK": {"100 T nm": 0.36, "1000 T nm": 8.6}, "HSE06": {"100 T nm": 0.44, "1000 T nm": 10.0}}, "in_r²SCAN_at_100_T_nm": {"field along x": {"current along x": 0.17, "current along y": 1.7, "current along z": 3.0}, "field along y": {"current along x": 0.21, "current along y": 0.16, "current along z": 1.8}, "field along z": {"current along x": 0.3, "current along y": 1.6, "current along z": 0.51}}}, "Fermi_surface": {"r²SCAN": {"rho_lambda_1e-16_ohm_m2": {"along a": 19.1, "along b": 25.5, "along c": 62.0, "mean": 27.9}, "mean_speed_1e5_m_s": 3.97, "ballistic_conductance_1e15_S_m2": {"(001)": 0.136, "(100)": 0.337, "(010)": 0.285, "(110)": 0.315, "(101)": 0.328, "(011)": 0.273, "(111)": 0.31}}, "PBEsol": {"rho_lambda_1e-16_ohm_m2": {"along a": 17.8, "along b": 20.2, "along c": 46.4, "mean": 23.6}, "mean_speed_1e5_m_s": 3.67, "ballistic_conductance_1e15_S_m2": {"(001)": 0.177, "(100)": 0.363, "(010)": 0.35, "(110)": 0.366, "(101)": 0.359, "(011)": 0.334, "(111)": 0.36}}, "LAK": {"rho_lambda_1e-16_ohm_m2": {"along a": 19.3, "along b": 30.0, "along c": 88.5, "mean": 31.1}, "mean_speed_1e5_m_s": 4.24, "ballistic_conductance_1e15_S_m2": {"(001)": 0.104, "(100)": 0.326, "(010)": 0.248, "(110)": 0.293, "(101)": 0.316, "(011)": 0.238, "(111)": 0.287}}, "HSE06": {"rho_lambda_1e-16_ohm_m2": {"along a": 18.8, "along b": 35.2, "along c": 108.0, "mean": 33.0}, "mean_speed_1e5_m_s": 5.58, "ballistic_conductance_1e15_S_m2": {"(001)": 0.0923, "(100)": 0.322, "(010)": 0.221, "(110)": 0.284, "(101)": 0.312, "(011)": 0.21, "(111)": 0.278}}}, "at_0_K": {"Hall_coefficient_1e-10_m3_C": {"r²SCAN": {"equal_mean_free_paths": {"field along a": -7.87, "field along b": 0.064, "field along c": 3.48, "mean": -1.44}, "equal_relaxation_times": {"field along a": 12.8, "field along b": 2.73, "field along c": 7.59, "mean": 7.71}}}, "largest_change_of_a_component_with_finer_meshes_and_sheets_in_r²SCAN": {"equal_mean_free_paths": {"1e-10_m3_C": 0.013, "percent_of_the_largest_component": 0.2}, "equal_relaxation_times": {"1e-10_m3_C": 0.038, "percent_of_the_largest_component": 0.3}}}, "copper_calculated_likewise": {"Hall_coefficient_at_295_K_1e-10_m3_C": {"with_the_phonons'_scattering": {"r²SCAN": -0.399, "PBEsol": -0.389, "RPBE": -0.477}, "equal_mean_free_paths": {"r²SCAN": -0.357, "PBEsol": -0.358, "LAK": -0.35, "HSE06": -0.375}, "equal_relaxation_times": {"r²SCAN": -0.452, "PBEsol": -0.453, "LAK": -0.444, "HSE06": -0.472}}, "transverse_magnetoresistance_at_100_T_nm_percent": {"r²SCAN": 0.027, "PBEsol": 0.027, "LAK": 0.027, "HSE06": 0.028}}, "structure_in_r²SCAN": {"conventional_cell": {"lengths_A": [3.4441, 4.3537, 11.8464], "angles_deg": [90.0, 90.0, 90.0]}, "primitive_vectors_A": [[-1.722, 2.1768, 5.9232], [1.722, -2.1768, 5.9232], [1.722, 2.1768, -5.9232]], "fractional_sites": [["Sc", 0.0, 0.0, 0.0], ["Sc", 0.3125, 0.8125, 0.5], ["Sc", 0.6875, 0.1875, 0.5], ["Ni", 0.5, 0.5, 0.0], ["C", 0.7089, 0.3759, 0.3329], ["C", 0.043, 0.3759, 0.6671], ["C", 0.957, 0.6241, 0.3329], ["C", 0.2911, 0.6241, 0.6671]]}, "notes_on_the_results": {"doubts": ["The mean Hall coefficient's sign depends on the scattering: r²SCAN's for equal paths is the opposite of that for equal times and the phonons' own scattering in r²SCAN, and so may be wrong.", "In r²SCAN its bands' parts of the mean Hall coefficient for equal paths nearly cancel, so unequal scattering could change even its sign.", "In r²SCAN its ρλ differs 3.2-fold between directions, so a polycrystal's Hall coefficient can lie far from this mean."]}, "run_times": ["relaxation of the crystal in our DFT code, with no result as it ran out of memory: 1,103 s on 32 vCPUs (AMD EPYC 9755).", "r²SCAN relaxation of the crystal, with a search for lower electronic states, in our DFT code (8 atoms): 100 s on one H100.", "r²SCAN Fermi sheets at 295 K, with their orbits in a magnetic field, in our DFT code (8 atoms): 389 s on 16 vCPUs (Intel Xeon).", "r²SCAN Fermi sheets at 0 K, with their orbits in a magnetic field, in our DFT code, 2 runs (8 atoms): 39 to 106 s each on 16 vCPUs (AMD EPYC).", "PBEsol Fermi sheets at 295 K, with their orbits in a magnetic field, in our DFT code (8 atoms): 241 s on 16 vCPUs (AMD EPYC 9755).", "LAK Fermi sheets at 295 K, with their orbits in a magnetic field, in our DFT code (8 atoms): 274 s on 16 vCPUs (Intel Xeon).", "HSE06 Fermi sheets at 295 K, with their orbits in a magnetic field, in our DFT code (8 atoms): 546 s on 16 vCPUs (Intel Xeon).", "r²SCAN phonons and their Hall coefficient, in our DFT code (8 atoms): 3,061 s on 32 vCPUs (AMD EPYC)."]}